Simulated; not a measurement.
{"formula": "TaNiP", "space_group": "Pnma", "property": "electric field gradients and quadrupole couplings", "method": {"name": "r²SCAN", "program": "our DFT code", "known_error": "In our tests on 74 crystals, 83 quadrupole couplings of various elements lay typically 10% from the measured ones, and within 25% four times in five, though small ones can be far off."}, "notes": ["The gradients are for atoms at rest. Vzz is the tensor's principal value of largest size. A coupling is the size of eQVzz/h, for the isotope's tabulated quadrupole moment Q (Stone, IAEA, INDC(NDS)-0833, 2021).", "Spin–orbit coupling is left out, which can move the gradients at and beside Ta. In our tests it moved some heavy elements' by next to nothing, and Bi's in Bi₂Se₃ by over half.", "The gradient at Ni is less sure than the known error says. In our repeats of gradients over 0.3 × 10²¹ V/m² that passed our other checks, our DFT code's and VASP's sizes differed by over a quarter at 17 of 48 sites of Ni and 12 of 44 of Ir, against 4% of all others."], "caution": "Some of these results are doubtful; see the notes after them.", "values": {"sites": {"Ta": {"Vzz_1e21_V_per_m2": 6.83, "asymmetry": 0.42, "isotope": "181Ta", "quadrupole_coupling_size_MHz": 524, "highest_NQR_line_MHz": 110}, "Ni": {"Vzz_1e21_V_per_m2": 1.66, "asymmetry": 0.45, "Vzz_axis": "at 59° to its shortest bond (to P)", "isotope": "61Ni", "quadrupole_coupling_size_MHz": 6.51, "highest_NQR_line_MHz": 3.36}, "P": {"Vzz_1e21_V_per_m2": 2.75, "asymmetry": 0.02}}}, "structure": {"cell": {"a": 6.086, "b": 3.559, "c": 7.059}, "sites": [["Ta", "4c", 0.021, 0.25, 0.1656], ["Ni", "4c", 0.1512, 0.25, 0.5698], ["P", "4c", 0.2841, 0.25, 0.8777]], "relaxed_in": "r²SCAN", "starting_structure": "a calculated one from the Materials Project"}, "ground_state": {"method": "r²SCAN", "program": "our DFT code", "energy_above_hull_meV_per_atom": 0, "magnetic_order": "none"}, "notes_on_the_results": {"notes": ["By Löwdin's projections, Ni's d orbitals hold 8.90 electrons, and dxy + dx²−y² − (dxz + dyz)/2 − dz² is +0.06, with z along the axis of Vzz. These counts move charge from anions to cations, so they compare only between sites with like neighbours, and to about 0.03 electron. A positive imbalance makes Vzz more positive, but uneven p orbitals, which aren't counted, often outweigh it.", "At Ta and P, a coarser mesh of k-points may change the gradient by up to a quarter, or by 0.04 × 10²¹ V/m² where it is small."]}, "run_times": {"this_property": ["Our DFT code, r²SCAN single point with electric field gradients (12 atoms, 1,232 k-points): 19 s on 16 vCPUs (Intel Xeon).", "Our DFT code, r²SCAN single point with electric field gradients (12 atoms, 588 k-points): 24 s on 4 vCPUs (Intel Xeon).", "Our DFT code, r²SCAN single point (12 atoms, 588 k-points): 29 s on 4 vCPUs (AMD EPYC).", "Together these used 8.6 vCPU-minutes."]}}